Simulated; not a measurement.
{"series": "The residual resistivity of TaC (rock salt) with W on sites of Ta", "what_changes": "their number", "about": "These values are gathered from the members' own records, and the series may have further members that aren't given here. A pair of members is compared in the methods that have both. The methods disagree on it if two put it in opposite orders, each by more than any stated margin, and it's otherwise too close to tell if one is within that margin. Signs are counted likewise. A percentage is null where the mean size is within the margin. Agreement between methods doesn't show that they're right.", "quantities": [{"quantity": "the residual resistivity, in µΩ·cm", "methods_and_checks": ["The Kubo–Greenwood formula on plane-wave DFT in VASP, with our own extrapolation from an added scattering rate η to none, in three random supercells of about 200 sites, with their atoms at rest after relaxations by a learned potential and then PBEsol. The cells' scatter leaves a value unsure by several per cent or more, in all the methods alike, so close members' order is unsure. We didn't calculate whether a crystal would hold so much disorder. We compared about 680 of our results with about 3 defects for each 100 sites, in PBEsol, with the dilute limit by another method and program, which they needn't match exactly. In hosts with ample carriers, about 530 defects with no spin gave a median of 0.99 times that limit, with four fifths between 0.78 and 1.22 times, and all between 0.3 and 2.5. Another 70 weak scatterers, whose limit is under 5 µΩ·cm, gave 0.8 to 2.3 times, and 34 that were run with spin 0.2 to 1.9. In semimetals and other hosts with few carriers, 46 gave 0.1 to 3.3 times. That leaves out the cases that we call unresolved and ten whose guests lay in another place, and no larger amount was compared. The functionals share these errors, so their spread is no bound on them. This method narrowly passed its lab check on crystals. r²SCAN (or PBEsol, for three with moments) was off by a factor of 1.32 on average, where our limit for passing is 1.35, against the measured residual resistivities of 21 crystals with 2 to 26% of vacancies or solutes. It gave 0.6 to 1.3 times the measured value, but 3.5 times for one nitride whose perfect crystal is unstable. It put in the right order all ten pairs that differ only in amount, and whose measured values differ by over 20%. None had interstitials or exchanged atoms, and none was of NiAl, TiN, Ru, Mo, Rh or Ir."], "members": [{"member": "2.9 for each 100 of all its sites, which is 6% of its Ta sites", "r²SCAN": 6.9, "PBEsol": 6.5, "LDA": 6.4}, {"member": "12.0 for each 100 of all its sites, which is 24% of its Ta sites", "note": "In r²SCAN, PBEsol and LDA the cells differ so much that the value is over 15% unsure.", "r²SCAN": 39.1, "PBEsol": 35.7, "LDA": 35.6}], "agreement": {"margin": 2.0, "all methods": {"on_each_member's_sign": {"agree": 2, "disagree": 0}, "on_each_pair's_order": {"agree": 1, "disagree": 0}}, "PBEsol against r²SCAN": {"on_each_member's_sign": {"agree": 2, "disagree": 0}, "on_each_pair's_order": {"agree": 1, "disagree": 0}, "mean_difference": -1.9, "mean_absolute_difference_as_percent_of_the_mean_size": 8.3, "mean_absolute_difference_in_changes_between_members_as_percent_of_their_mean_size": 9.3}, "LDA against r²SCAN": {"on_each_member's_sign": {"agree": 2, "disagree": 0}, "on_each_pair's_order": {"agree": 1, "disagree": 0}, "mean_difference": -2.0, "mean_absolute_difference_as_percent_of_the_mean_size": 8.7, "mean_absolute_difference_in_changes_between_members_as_percent_of_their_mean_size": 9.3}}}]}